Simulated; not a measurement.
{"material": "amorphous SiO₂/largely crystalline HfO₂ with an oxide layer of 75% Ac and 25% Sr", "family": "dipole layers between amorphous silica and largely crystalline hafnia", "design": {"dopant": "Ac", "codopant": "Sr", "share": 25}, "added_cations_1e14_per_cm2": {"Ac": 5.44, "Sr": 1.81}, "method": "Learned potentials made this structure. NEP89 quenched the two films, and PET-MAD relaxed them, and then, with every mass set to 25 u, melted the middle of the stack at 5000 K, held it at 3200 K for 4.5 ps, cooled it to 1400 K in 9 ps and then to 100 K, and relaxed it. r²SCAN at 500 eV (PAW, Γ point, dipole correction) then relaxed it for up to 12 steps, towards 0.12 eV/Å. Atoms tagged 0 stayed where the potentials put them, and those tagged 2 moved as one body. The undoped stacks' and crystalline oxides' values were calculated beforehand in the DFT code, with the same PAW files. A threshold shift is the vacuum step of a blank, which is the same stack with a layer of HfO₂, less this stack's.", "check_against_measurements": "This method missed its check: for six elements, differences between mean shifts were 0.32 V off, where 0.25 was allowed and predicting no change gives 0.44. That supports a large change's direction, and not its size. The other quantities are unchecked. No measured shift was compared for Ac. Measured with Sr alone, in other stacks: the most negative of five caps of unknown dose (Kirsch et al., Applied Physics Letters, 2008), whose shifts were 0.25 to 0.6 V in size (Sivasubramani et al., VLSI Symposium 2007).", "limits": "There is no silicon channel, gate metal or fixed charge, and the layer was put at the interface by hand. The potentials have no explicit long-range electrostatics. PET-MAD's energies favour large dipoles more than r²SCAN's do, so it probably exaggerates differences between layers. The slab's free faces can set its gap. The melt's height is fixed by an assumed volume for each oxide, which the added thickness mostly repeats.", "note": "This is one small glass. Its step scatters from glass to glass by 0.6 to 1.2 V, depending on the layer, so only the mean of many is a prediction. A state's shares are as the DFT code divides it among the atoms, and another division would give other shares.", "zero_of_the_shifts": "The blank only adds HfO₂ to HfO₂, which should shift nothing, yet its vacuum step lies 0.26 ± 0.05 V from that of the stack with no layer, for an unknown cause. So the zero of these shifts is unsure by about that much, and those from the blank were mostly more negative than the measured ones.", "threshold_shift_of_all_cells_V": {"mean": -0.721, "standard_error": 0.079, "cells": 128, "mean_from_the_stack_with_no_layer": -0.456}, "r2SCAN": {"vacuum_step_hafnia_less_silica_eV": -1.271, "slab_gap_eV": 3.219, "highest_filled_state_shares": {"O": 0.95, "Si": 0.0, "Hf": 0.03, "Ac": 0.02, "Sr": 0.0}, "lowest_empty_state_shares": {"O": 0.47, "Si": 0.0, "Hf": 0.53, "Ac": 0.0, "Sr": 0.0}, "threshold_shift_V": -0.313, "largest_force_left_eV_per_angstrom": 0.108, "dopants": {"Ac": {"effective_coordination_number": 5.99, "oxygen_bond_angstrom": 2.547, "share_of_its_oxygens_on_Si": 0.36, "share_of_its_oxygens_on_Hf": 0.68}, "Sr": {"effective_coordination_number": 5.43, "oxygen_bond_angstrom": 2.553, "share_of_its_oxygens_on_Si": 0.5, "share_of_its_oxygens_on_Hf": 0.4}}, "Si_O_Si_bridges": 42, "oxygens_on_one_Si": 12, "O_O_bonds": 0}, "structure_from_the_learned_potentials": {"cell_angstrom": [10.5, 10.5, 30.0], "elements": "O O Si O O O O Si O O O Si O O O Si O Si Si O O O O O O O Si O Si Si O O O Si O O Si O Si O Si O O O O Si O O Si O Si O O O O Si O O Si O O Si Si O O Si Si O Si Si O O O Hf O Hf O Hf Hf Hf Hf Hf O O O O O Hf O O O O O O O Hf O Hf O Hf O Hf O O Hf O Hf O Hf O O O Hf O O O O Hf O O O O O Hf O Hf Hf O O O Hf O Hf O O O O Hf O Hf O O O O Ac O Ac O O O Sr Ac O O Ac O O Sr Ac O O O Ac", "tags": "0111011001111001111101001101100101010000011001100000110001111011000011011112221212222212111212112221222111221211112221221212112112111111222221211111111111111111111", "positions_angstrom": [[8.967, 6.445, 8.385], [0.893, 1.557, 17.617], [3.075, 3.723, 11.856], [4.882, 6.747, 9.985], [9.405, 0.626, 8.271], [7.329, 4.975, 11.869], [9.488, 4.977, 10.573], [9.169, 3.607, 6.516], [5.308, 5.463, 5.557], [7.404, 0.94, 13.078], [8.524, 7.127, 12.931], [7.392, 6.649, 11.914], [3.428, 7.906, 11.872], [7.286, 8.563, 8.148], [1.901, 3.538, 7.798], [3.653, 8.272, 15.97], [8.333, 0.081, 10.692], [2.078, 4.372, 9.173], [9.596, 10.375, 9.693], [2.848, 9.517, 9.929], [4.008, 9.13, 7.637], [3.694, 4.617, 9.225], [6.119, 5.39, 7.989], [0.86, 5.498, 9.058], [4.671, 10.411, 11.596], [0.054, 8.822, 12.312], [3.455, 10.267, 8.633], [8.656, 2.602, 11.369], [3.338, 9.492, 11.475], [6.698, 5.622, 6.438], [3.082, 10.198, 5.475], [0.39, 0.321, 10.558], [2.336, 0.606, 7.809], [0.619, 10.312, 12.11], [7.866, 4.524, 6.09], [2.594, 3.495, 13.345], [9.377, 0.523, 6.644], [7.292, 7.122, 6.082], [1.704, 3.716, 6.195], [3.676, 7.601, 5.342], [1.979, 0.696, 6.214], [2.246, 10.242, 12.4], [5.862, 7.014, 12.352], [3.804, 6.419, 7.522], [4.608, 0.813, 9.156], [5.797, 10.304, 16.962], [6.377, 1.789, 10.765], [8.884, 2.026, 6.191], [8.414, 7.812, 9.059], [9.402, 3.874, 8.101], [4.685, 5.792, 8.713], [0.396, 0.261, 6.066], [0.008, 0.72, 13.262], [1.86, 3.853, 10.717], [2.661, 4.949, 5.632], [9.754, 5.168, 9.006], [0.123, 4.007, 5.833], [9.675, 4.395, 12.999], [7.694, 1.3, 11.565], [3.776, 5.274, 11.945], [7.715, 7.312, 10.447], [7.172, 8.71, 6.514], [8.716, 4.138, 11.741], [3.993, 2.506, 11.278], [8.358, 9.813, 6.145], [4.127, 9.036, 6.021], [3.829, 6.07, 5.939], [2.122, 2.226, 5.638], [4.492, 6.691, 11.568], [4.878, 1.281, 10.697], [5.762, 9.239, 5.848], [9.67, 8.778, 9.357], [2.469, 9.336, 15.745], [9.916, 4.339, 15.029], [2.086, 5.094, 18.029], [3.885, 9.405, 23.124], [0.384, 5.524, 24.603], [2.132, 1.569, 24.227], [5.857, 0.409, 20.455], [7.381, 4.161, 23.134], [5.53, 5.486, 20.448], [2.134, 6.821, 24.232], [9.123, 5.572, 22.652], [7.385, 7.969, 24.658], [9.121, 0.321, 22.64], [0.383, 7.967, 24.654], [4.23, 9.648, 20.676], [0.383, 4.158, 23.129], [7.389, 9.458, 20.98], [10.186, 9.847, 16.005], [7.352, 4.276, 21.035], [5.636, 8.291, 22.843], [4.959, 8.92, 16.78], [2.132, 5.57, 22.648], [0.914, 6.75, 19.742], [2.151, 5.094, 20.09], [7.381, 2.716, 24.656], [7.383, 9.407, 23.124], [9.13, 3.045, 22.84], [9.188, 10.394, 20.559], [9.132, 8.291, 22.84], [0.382, 9.406, 23.125], [7.378, 0.274, 24.598], [0.137, 4.586, 21.011], [7.506, 8.111, 18.864], [0.113, 9.039, 21.071], [9.129, 1.57, 24.226], [5.631, 3.044, 22.842], [3.901, 8.206, 19.082], [5.634, 5.573, 22.65], [7.714, 1.486, 20.264], [10.304, 1.535, 20.44], [10.041, 6.849, 21.073], [7.082, 2.802, 17.246], [3.884, 0.271, 24.597], [2.135, 3.042, 22.837], [0.383, 2.714, 24.649], [8.982, 3.146, 20.513], [5.63, 0.322, 22.638], [3.884, 7.966, 24.654], [6.002, 4.704, 18.669], [2.133, 8.292, 22.84], [8.505, 6.826, 20.008], [5.635, 6.82, 24.236], [7.692, 6.894, 17.383], [7.926, 4.87, 17.352], [5.631, 1.567, 24.227], [9.137, 9.432, 18.763], [3.967, 4.305, 20.977], [0.375, 0.274, 24.596], [0.762, 3.608, 17.785], [7.894, 4.652, 15.418], [5.237, 2.923, 17.852], [9.929, 5.164, 16.955], [2.255, 9.303, 18.801], [4.591, 3.658, 16.187], [7.38, 5.524, 24.614], [9.132, 6.822, 24.236], [3.88, 2.714, 24.656], [3.883, 4.158, 23.131], [2.13, 0.319, 22.644], [4.742, 1.776, 19.574], [3.883, 5.524, 24.606], [3.613, 6.569, 20.089], [0.706, 8.089, 17.368], [0.718, 6.014, 14.57], [0.424, 6.564, 12.379], [1.862, 3.182, 19.506], [9.43, 2.399, 15.424], [6.307, 10.0, 18.549], [8.635, 9.505, 14.018], [8.942, 1.032, 17.288], [7.082, 10.448, 16.009], [1.232, 3.539, 15.815], [2.221, 0.924, 19.945], [9.238, 3.517, 18.617], [5.827, 7.399, 19.636], [6.674, 2.514, 14.812], [3.019, 5.143, 15.306], [4.857, 1.089, 16.888], [3.976, 7.302, 14.77], [3.175, 7.344, 17.272], [1.398, 1.003, 15.18]]}, "structure_after_r2SCAN": {"cell_angstrom": [10.5, 10.5, 30.0], "elements": "O O Si O O O O Si O O O Si O O O Si O Si Si O O O O O O O Si O Si Si O O O Si O O Si O Si O Si O O O O Si O O Si O Si O O O O Si O O Si O O Si Si O O Si Si O Si Si O O O Hf O Hf O Hf Hf Hf Hf Hf O O O O O Hf O O O O O O O Hf O Hf O Hf O Hf O O Hf O Hf O Hf O O O Hf O O O O Hf O O O O O Hf O Hf Hf O O O Hf O Hf O O O O Hf O Hf O O O O Ac O Ac O O O Sr Ac O O Ac O O Sr Ac O O O Ac", "tags": "0111011001111001111101001101100101010000011001100000110001111011000011011112221212222212111212112221222111221211112221221212112112111111222221211111111111111111111", "positions_angstrom": [[8.967, 6.445, 8.385], [0.796, 1.166, 17.604], [3.081, 3.745, 11.83], [4.885, 6.76, 9.971], [9.405, 0.626, 8.271], [7.346, 4.924, 11.809], [9.531, 4.938, 10.584], [9.169, 3.607, 6.516], [5.308, 5.463, 5.557], [7.352, 0.862, 13.0], [8.559, 7.026, 12.932], [7.434, 6.59, 11.896], [3.492, 7.924, 11.885], [7.286, 8.563, 8.148], [1.901, 3.538, 7.798], [3.507, 7.924, 15.937], [8.332, 0.037, 10.655], [2.077, 4.379, 9.166], [9.606, 10.348, 9.67], [2.863, 9.508, 9.928], [4.008, 9.13, 7.637], [3.696, 4.613, 9.204], [6.119, 5.39, 7.989], [0.86, 5.498, 9.058], [4.663, 10.436, 11.6], [0.134, 8.654, 12.16], [3.455, 10.267, 8.633], [8.678, 2.556, 11.34], [3.346, 9.494, 11.478], [6.698, 5.622, 6.438], [3.082, 10.198, 5.475], [0.405, 0.271, 10.525], [2.336, 0.606, 7.809], [0.603, 10.181, 12.052], [7.866, 4.524, 6.09], [2.514, 3.567, 13.289], [9.377, 0.523, 6.644], [7.292, 7.122, 6.082], [1.704, 3.716, 6.195], [3.676, 7.601, 5.342], [1.979, 0.696, 6.214], [2.226, 10.211, 12.399], [5.91, 6.981, 12.334], [3.804, 6.419, 7.522], [4.608, 0.813, 9.156], [5.62, 9.96, 16.974], [6.393, 1.783, 10.705], [8.884, 2.026, 6.191], [8.414, 7.812, 9.059], [9.402, 3.874, 8.101], [4.685, 5.792, 8.713], [0.396, 0.261, 6.066], [-0.115, 0.518, 13.196], [1.87, 3.836, 10.691], [2.661, 4.949, 5.632], [9.754, 5.168, 9.006], [0.123, 4.007, 5.833], [9.643, 4.285, 13.051], [7.696, 1.269, 11.514], [3.791, 5.279, 11.881], [7.734, 7.315, 10.451], [7.172, 8.71, 6.514], [8.74, 4.088, 11.737], [4.021, 2.524, 11.296], [8.358, 9.813, 6.145], [4.127, 9.036, 6.021], [3.829, 6.07, 5.939], [2.122, 2.226, 5.638], [4.526, 6.695, 11.567], [4.886, 1.295, 10.691], [5.762, 9.239, 5.848], [9.682, 8.769, 9.285], [2.31, 8.966, 15.703], [9.871, 4.068, 15.091], [2.264, 4.454, 18.034], [3.765, 8.968, 23.121], [0.264, 5.086, 24.601], [2.013, 1.131, 24.224], [5.736, 0.003, 20.424], [7.261, 3.724, 23.131], [5.4, 5.115, 20.439], [2.014, 6.383, 24.229], [9.004, 5.134, 22.65], [7.266, 7.531, 24.656], [9.001, -0.117, 22.638], [0.263, 7.529, 24.652], [4.105, 9.234, 20.608], [0.263, 3.72, 23.126], [7.264, 9.008, 20.98], [9.999, 9.505, 15.891], [7.252, 3.826, 21.042], [5.516, 7.853, 22.84], [4.751, 8.571, 16.861], [2.012, 5.133, 22.646], [0.73, 6.176, 19.626], [2.058, 4.618, 20.096], [7.261, 2.278, 24.654], [7.263, 8.969, 23.121], [9.01, 2.607, 22.838], [9.076, 9.913, 20.546], [9.012, 7.853, 22.837], [0.262, 8.968, 23.123], [7.258, -0.164, 24.596], [0.002, 4.149, 21.056], [7.368, 7.712, 18.889], [-0.005, 8.555, 21.078], [9.009, 1.133, 24.224], [5.512, 2.607, 22.84], [3.691, 7.773, 19.02], [5.515, 5.135, 22.648], [7.608, 1.03, 20.289], [10.175, 1.046, 20.445], [9.933, 6.371, 21.028], [6.971, 2.419, 17.298], [3.765, -0.166, 24.594], [2.015, 2.604, 22.835], [0.264, 2.277, 24.647], [8.879, 2.675, 20.517], [5.51, -0.116, 22.636], [3.764, 7.528, 24.652], [5.884, 4.333, 18.679], [2.014, 7.854, 22.837], [8.324, 6.418, 20.08], [5.515, 6.382, 24.234], [7.649, 6.488, 17.442], [7.865, 4.466, 17.428], [5.511, 1.129, 24.224], [9.022, 8.992, 18.74], [3.864, 3.896, 20.989], [0.255, -0.164, 24.594], [0.698, 3.176, 17.79], [7.85, 4.361, 15.494], [5.117, 2.562, 17.844], [9.886, 4.77, 17.069], [2.041, 8.807, 18.784], [4.659, 3.257, 16.097], [7.26, 5.087, 24.612], [9.012, 6.384, 24.233], [3.76, 2.276, 24.654], [3.763, 3.72, 23.128], [2.01, -0.119, 22.641], [4.65, 1.4, 19.608], [3.763, 5.086, 24.603], [3.47, 6.142, 20.071], [0.461, 7.611, 17.141], [0.598, 5.864, 14.845], [0.528, 6.411, 12.571], [1.602, 2.74, 19.609], [9.339, 2.121, 15.467], [6.246, 9.654, 18.518], [8.528, 9.376, 13.883], [8.794, 0.618, 17.287], [6.84, 10.145, 15.945], [1.169, 3.206, 15.802], [2.103, 0.455, 19.9], [9.144, 3.068, 18.638], [5.661, 7.0, 19.589], [6.658, 2.272, 14.83], [3.015, 4.821, 15.457], [4.628, 0.71, 16.994], [3.915, 7.005, 14.723], [3.003, 6.916, 17.177], [1.275, 0.675, 15.173]]}, "run_times": ["melt and quench of 2 cells with the learned potential PET-MAD, 64 runs (163 atoms): 2,123 to 6,211 s each on 4 vCPUs (AMD EPYC, Intel Xeon).", "r²SCAN relaxation, 128 runs (163 atoms): 343 to 2,501 s each on 16 vCPUs (AMD EPYC, Intel Xeon).", "HSE06 single point, 4 runs (163 atoms): 776 to 2,224 s each on 16 vCPUs (AMD EPYC, Intel Xeon)."]}